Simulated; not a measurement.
{"formula": "ZnAlSbTe", "space_group": "R3m", "property": "Pockels effect", "method": {"name": "r²SCAN perturbation theory for χ⁽²⁾, the Raman tensors and the Born charges, and r²SCAN+rVV10 finite displacements for the vibrations at Γ, in a clamped cell at 0 K and at low optical frequency", "program": "The DFT code, with our own scripts for combining those by Veithen, Gonze and Ghosez's formula", "known_error": "In our tests on ten bulk crystals with gaps over 1.5 eV in r²SCAN, a main entry was typically 16% from the measured one and 0.6 to 1.3 times it, but three or four times off against films of AlN and GaN, and other entries were rougher."}, "notes": ["r is in Voigt's notation, with x along a and z along c. Symmetry gives the entries that aren't listed, and all change sign in the inverted crystal.", "Each largest value is over all polarisations of the light and directions of the field. The field's sense, which isn't given, is the one that makes r positive, and its parts' signs follow that.", "A field E changes the refractive index n by −n³rE/2.", "The values leave out spin–orbit coupling.", "The remaining notes are on the crystal's structure and ground state.", "The gap in r²SCAN+rVV10 is typically 20 to 30% too narrow, by our tests.", "With spin–orbit coupling a gap in r²SCAN+rVV10 is usually too narrow, so it needn't be nearer the real one than the gap without."], "structure": {"cell": {"a": 4.33, "c": 21.197}, "sites": [["Zn", "3a", 0, 0, 0], ["Al", "3a", 0, 0, 0.4969], ["Sb", "3a", 0, 0, 0.1229], ["Te", "3a", 0, 0, 0.6225]], "relaxed_in": "r²SCAN+rVV10", "starting_structure": "a calculated one from the Alexandria database"}, "values": {"largest_r_pm_per_V": 3.29, "largest_n3r_pm_per_V": 88.6, "largest_n3r_over_the_permittivity_along_the_field_pm_per_V": 8.05, "of_the_largest_r": {"light_polarised": "at θ = 69° from z and φ = −30° from x", "field": "at θ = 69° from z and φ = −30° from x", "electrons_part_pm_per_V": 3.43, "ions_part_pm_per_V": -0.14, "clamped_permittivity_along_the_field": 11.0, "vibrations_that_give_most": [{"frequency_cm-1": 325, "part_pm_per_V": -0.32, "kinetic_energy": "82% on Al and 18% on Sb"}, {"frequency_cm-1": 165, "part_pm_per_V": 0.21, "kinetic_energy": "63% on Zn and 37% on Te"}, {"frequency_cm-1": 312, "part_pm_per_V": -0.1, "kinetic_energy": "91% on Al"}]}, "r_pm_per_V": {"r33": -2.77, "r22": 2.15, "r13": 1.79, "r51": 1.77}, "electrons_parts_pm_per_V": {"r33": -3.42, "r22": 2.32, "r13": 1.84, "r51": 1.8}, "ions_parts_pm_per_V": {"r33": 0.65, "r22": -0.16, "r13": -0.05, "r51": -0.03}, "refractive_indices_for_light_polarised": {"across c": 2.993, "along c": 3.024}}, "ground_state": {"method": "r²SCAN+rVV10", "program": "dft", "energy_above_hull_meV_per_atom": 9, "magnetic_order": "none"}, "notes_on_the_results": {"notes": ["The electrons' response keeps r²SCAN's own gap, which is about 1.7 eV on its k-mesh, though a mesh can miss the band edges. The cell is clamped, as above its acoustic resonances, so the part that a piezoelectric strain adds is left out.", "The product n³r is largest for about the same light and field as r.", "The ratio of n³r to the clamped permittivity along the field is largest for about the same light and field as r."]}, "run_times": {"this_property": ["r²SCAN DFPT Raman tensors and χ⁽²⁾ with their ground state (4 atoms, 6×6×6 k-mesh, 11×11×11 k-mesh for the density and further k-points of its own for the field's response): 2.0 min on 16 vCPUs (AMD EPYC).", "r²SCAN+rVV10 finite-difference Γ-point phonons with their ground state (4 atoms, 196 k-points): 25 s on 4 vCPUs (AMD EPYC).", "r²SCAN DFPT permittivity and Born charges with their ground state (4 atoms, 196 k-points, 196-point k-mesh for the density and further k-points of its own for the field's response): 53 s on 4 vCPUs (AMD EPYC 9R45).", "Together these used 38 vCPU-minutes."]}}